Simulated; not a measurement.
{"formula": "RbFeSe2", "space_group": "C2/c", "property": "lattice thermal conductivity", "of": {"temperature_K": 600}, "method": {"name": "the phonons' Boltzmann equation with three-phonon, four-phonon and isotope scattering but none by spins, and wave-like tunnelling between branches, on forces from r²SCAN+rVV10", "program": "The DFT code, phono3py 4.13 and FourPhonon 1.3, with our own scripts for the force constants", "known_error": "In our tests near 300 K, some in PBEsol, crystals that were too anharmonic for this method or had imaginary modes came out at 0.3 to 4 times the measured value."}, "notes": ["The crystal is taken as perfectly ordered, and any mixing of its elements on one kind of site, as in a solid solution, would usually lower the conductivity, and greatly if their masses differ widely.", "The forces are those of the antiferromagnetic state that was calculated, at 0 K. Heat that the spins carry is left out, and so is their scattering of phonons. That scattering would lower the lattice's part, above all where the spins are disordered. In our test at 300 K, MnF₂, MnO and MnTe, and NiO and Fe₂O₃ with a U, came out at 0.7 to 1.4 times their measured conductivities, but Cr₂O₃ at 3.4 times.", "Wavevectors q are in the reciprocal axes of the conventional cell. After ≡ comes the shortest equivalent one.", "The remaining notes are on the crystal's structure and ground state.", "Without a U, the gap in r²SCAN+rVV10 of a compound with moments on an open d shell can be several times too narrow.", "r²SCAN+rVV10 can choose the wrong magnetic order, or give one to a crystal that really has none."], "caution": "Some of these results are doubtful; see the notes after them.", "values": {"conductivity_W_per_m_K": null}, "structure": {"cell": {"a": 7.384, "b": 11.986, "c": 5.688, "beta": 112.84}, "sites": [["Rb", "4e", 0, 0.141, 0.25], ["Fe", "4e", 0, 0.5025, 0.25], ["Se", "8f", 0.1962, 0.3893, 0.1027]], "relaxed_in": "r²SCAN+rVV10", "starting_structure": "a calculated one from the Materials Project"}, "ground_state": {"method": "r²SCAN+rVV10", "program": "dft", "energy_above_hull_meV_per_atom": 0, "magnetic_order": "antiferromagnetic"}, "notes_on_the_results": {"notes": ["The conductivity isn't settled, since in displacements as large as thermal motion's at 600 K the cubic forces are 32.0% of the harmonic ones, and we trust force constants of the lattice at rest only up to 30%. Its phonons' widths are on average 6.2% of their frequencies. The fitted force constants give no imaginary phonon.", "The solution itself came to 0.65 W/(m K), as a mean over directions. That and the figures below may be far off, and count as no values. In our tests, crystals that were too anharmonic mostly came out at 0.4 to 0.9 times their measured conductivities, but CuI at 4 times. The force constants were fitted to the forces in 178 randomly displaced supercells, with Born charges found by perturbation theory with PBEsol+U, on the crystal as relaxed in that, with a U of 3.5 eV on Fe.", "By direction, the solution came to 0.50 W/(m K) along a, 0.31 along b and 1.23 along c, and its principal values are 0.31, 0.41 and 1.24. The lowest lies along b.", "The heat capacity is 1.41 MJ/(m³ K). In displacements as large as classical thermal motion's, the cubic forces are 32% of the harmonic ones. The strongest bonds set that figure, which says little of a loosely held atom. Over all the modes, most of which carry little heat, the phonons' widths are on average 6.2% of their frequencies, and would be 3.7% without four-phonon scattering. Four-phonon collisions make 24% of the scattering of those that carry the heat.", "Half of the heat is carried by phonons below 39 cm⁻¹, and nine tenths below 198, in a spectrum that reaches 308 and whose widest gap runs from 153 to 172. Half is carried by free paths of over 3.2 nm, in modes that hold 3.3% of the heat capacity. Half is carried by phonons that are faster than 1.6 km/s, and half by those that live longer than 1.9 ps. These medians follow whichever modes still carry the heat, so more scattering can raise them. Those figures are of the mean over directions. In the worst one, half of the heat is carried by modes that hold 0.56% of the heat capacity, and the carriers' velocities have a median component that way of 1.2 km/s, and their lifetimes a median of 2.9 ps. In the best, those are 4.0%, 1.4 km/s and 1.4 ps.", "By frequency, in steps of 50 cm⁻¹ from zero, the shares of the heat are 58, 18, 12, 3, 2 and 8%. By branch, counted from the lowest at each wavevector, the first 6 carry 25, 15, 18, 5, 2 and 2%, and the other 18 together 34%.", "These are the 8 modes with the largest shares of the heat on this mesh of 1,170 wavevectors, each with its number of equivalent wavevectors, its frequency, speed and lifetime, and their joint share: branch 3 at q = (1/9, 0, 0), ×2, 14 cm⁻¹, 2.5 km/s, 25 ps, 1.7%; branch 3 at q = (0, 1/5, 1/13), ×4, 20 cm⁻¹, 3.2 km/s, 8.5 ps, 1.6%; branch 3 at q = (0, 0, 1/13), ×2, 18 cm⁻¹, 3.7 km/s, 9.2 ps, 1.2%; branch 1 at q = (1/9, 1/5, −1/13), ×4, 10 cm⁻¹, 1.6 km/s, 22 ps, 1.1%; branch 1 at q = (0, 0, 1/13), ×2, 4 cm⁻¹, 1.4 km/s, 53 ps, 1.0%; branch 1 at q = (1/9, 0, −1/13), ×2, 10 cm⁻¹, 1.9 km/s, 26 ps, 0.9%; branch 3 at q = (0, 1/5, 0), ×2, 15 cm⁻¹, 2.7 km/s, 11 ps, 0.9%; branch 3 at q = (1/9, 1/5, 0), ×4, 20 cm⁻¹, 2.6 km/s, 6.1 ps, 0.8%. The modes nearest Γ also stand for the longer waves that the mesh misses, so their shares, and those of the lowest frequencies, depend on the mesh. The four-phonon rates are sampled at random, so the lifetime and share of a mode that is scattered mostly that way can be far off.", "It would be 39% higher without four-phonon scattering, the same with one isotope of each element, and 2% lower by relaxation times, which treat every collision as resisting the flow. Tunnelling between modes gives 19% of it, or 0.12 W/(m K), which is left out of the shares of the heat above. Our own correction for the longest sound waves, which phono3py's mesh samples poorly, gives 6% of the conductivity. In grains of 100 nm, whose walls scatter every phonon, it is 0.61 W/(m K), or 94% as much. That includes 0.12 W/(m K) of tunnelling, which was calculated again with the walls' scattering added to the modes' widths. Of the heat in those grains, tunnelling aside, half is carried below 43 cm⁻¹ and nine tenths below 208, and the lowest three branches carry 55%. With tunnelling, the conductivity within such a grain is 0.46 W/(m K) along a, 0.29 along b and 1.16 along c. Tunnelling isn't calculated again for the mean values without four-phonon scattering and with one isotope of each element, but is held at 0.12 W/(m K).", "By the fitted force constants, the lowest optical mode at Γ is 43 cm⁻¹, with 79% of its kinetic energy on Se and 21% on Rb; and the lowest mode of the waves that double the cell, at the zone-boundary point q = (1, 0, 0) ≡ (0, 1, 0), is 14 cm⁻¹, with 57% of its kinetic energy on Se, 22% on Rb and 20% on Fe. Under 40 cm⁻¹ the fit can be off by tens of cm⁻¹, and can hide a weak instability. A mode can be low because its atoms are heavy, so these shares needn't show which atom is held most loosely.", "At 600 K its phonons are strongly damped. Heat then also shifts their frequencies, which is left out, and can change the value by a third or more.", "A separate calculation of its harmonic spectrum, by frozen waves, found no imaginary mode at its own wavevectors."]}, "run_times": {"this_property": ["Drawing of randomly displaced supercells: 1 s on 4 vCPUs (AMD EPYC).", "r²SCAN+rVV10 single point, 182 runs (spin-polarised): from 10 s (24 atoms, 12 k-points) to 53 s (40 atoms, 16 k-points) on 16 vCPUs (AMD EPYC), summing to 72 min.", "PBEsol+U single point, 2 runs (8 atoms, spin-polarised): 13 s (45 k-points) and 26 s (200 k-points) on 4 vCPUs (AMD EPYC).", "PBEsol+U relaxation (8 atoms, 45 k-points, spin-polarised, 5 steps): 25 s on 4 vCPUs (AMD EPYC).", "PBEsol+U single point with band energies, 2 runs (8 atoms, 200 k-points, spin-polarised): 17 s (bands at 39 k-points) and 22 s (bands at 98 k-points) on 16 vCPUs (AMD EPYC).", "PBEsol+U single point with band energies (8 atoms, 200 k-points, bands at 26 k-points, spin-polarised): 37 s on 4 vCPUs (AMD EPYC).", "PBEsol+U DFPT permittivity and Born charges with their ground state (8 atoms, 120 k-points, further k-points of its own for the field's response, spin-polarised): 50 s on 16 vCPUs (AMD EPYC).", "phono3py and FourPhonon, phonon Boltzmann transport with three-phonon scattering and randomly sampled four-phonon processes, after a fit of force constants to given forces (8 atoms, 1,170 three-phonon q-points): 5.1 min on 16 vCPUs (AMD EPYC).", "Together these used 21 vCPU-hours."]}}